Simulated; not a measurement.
{"formula": "Sr2ZrO4", "space_group": "Pbam", "property": "large polarons", "method": {"name": "r²SCAN, by Fröhlich's model and Feynman's solution of it, from the band masses, the Born charges and the vibrations at Γ", "program": "dft", "known_error": "In our tests on six simple semiconductors and halides, the electrons' coupling lay within 20% of the value that follows from measurements in five (listed by Devreese, arXiv:cond-mat/0004497) and was half of it in CuCl (whose measured phonon we took from memory), and holes, edges of d or f bands and compounds of Pb, Bi or Po weren't tested."}, "notes": ["Masses are in electron masses, at the polar phonons' energy from each band edge, and α is the Fröhlich coupling. The model leaves out short-range forces, which can trap a carrier whatever its α.", "Here k is in the reciprocal vectors of the cell that is given.", "The remaining notes are on the crystal's structure and ground state.", "The gap in r²SCAN is typically 20 to 30% too narrow, by our tests."], "caution": "Some of these results are doubtful; see the notes after them.", "values": {"electron_frohlich_coupling": 2.95, "electron_polaron_binding_meV": 187, "electron_polaron_mass_m_e": 1.5, "hole_frohlich_coupling": 5.57, "hole_polaron_binding_meV": null, "hole_polaron_mass_m_e": null, "mean_longitudinal_polar_phonon_meV": 61}, "structure": {"cell": {"a": 6.052, "b": 10.252, "c": 3.381}, "sites": [["Sr", "4g", 0.0669, 0.3204, 0], ["Zr", "2b", 0, 0, 0.5], ["O", "4g", 0.2146, 0.0458, 0], ["O", "4h", 0.1322, 0.8139, 0.5]], "relaxed_in": "r²SCAN", "starting_structure": "a calculated one from the Open Quantum Materials Database"}, "ground_state": {"method": "r²SCAN", "program": "dft", "energy_above_hull_meV_per_atom": 30, "magnetic_order": "none"}, "notes_on_the_results": {"notes": ["ε∞ is 3.80 and ε₀ is 25.8, and 1/ε∞ − 1/ε₀, as a mean over directions, is 0.218. The longitudinal polar modes that screen most lie between 32 and 77 meV.", "Electrons, at Γ: the conductivity mass is 0.76, and α uses ⟨√m⟩² = 0.80. Summed over the polar modes, α is 2.95, and with a mean phonon of 61 meV the length √(ħ/2mω) is 8.9 Å. The polaron is bound by 187 meV, and its mass is 1.5.", "Holes, at Γ: the conductivity mass is 2.2, and α uses ⟨√m⟩² = 2.9. Summed over the polar modes, α is 5.57, and with a mean phonon of 61 meV the length √(ħ/2mω) is 4.7 Å. The polaron is bound by 374 meV, and its mass is 110. With the band's anisotropy, the coupling is taken to add to the polaron's mass as α = 8.67 would in a round band. By direction and band, the masses run from about 0.84 to 16 or more, so one mass stands for them only roughly. The polaron's binding and mass count as no value, since so strongly coupled a carrier may well trap itself and hop, which a large polaron's model doesn't describe. Another valley at the zone-boundary point k = (0.5, 0.5, 0), 0.07 eV further from the gap, is left out.", "The remaining notes are on the crystal's structure and ground state.", "Another structure of this formula, one built by analogy in space group P4_2/ncm, lies 15 meV per atom below the crystal."]}, "run_times": {"this_property": ["r²SCAN DFPT Γ-point phonons, permittivity and Born charges with their ground state (14 atoms, 48 k-points, further k-points of its own for the field's response): 21 s on 16 vCPUs (AMD EPYC).", "r²SCAN single point with band energies, 4 runs (14 atoms, 48 k-points): from 5 s (bands at 11 k-points) to 10 s (bands at 56 k-points) on 4 vCPUs (AMD EPYC), summing to 30 s.", "Together these used 7.6 vCPU-minutes."]}}